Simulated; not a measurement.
{"formula": "LaHf2Zn9", "space_group": "R-3m", "property": "electric field gradients and quadrupole couplings", "method": {"name": "r²SCAN", "program": "dft", "known_error": "In our tests on 74 crystals, none a known magnet or with a U, 83 quadrupole couplings lay typically 10% from the measured ones, but small ones can be far off, and in four salts with nearly degenerate d orbitals Fe's Mössbauer splittings were mostly 1.6 to 3 times too large."}, "notes": ["The gradients are for atoms at rest. Vzz is the tensor's principal value of largest size. A coupling is the size of eQVzz/h, for the isotope's tabulated quadrupole moment Q (Stone, IAEA, INDC(NDS)-0833, 2021). A site's number counts its element's sites in the structure's order.", "Spin–orbit coupling is left out, which can move the gradients at and beside Hf. In our tests it moved some heavy elements' by next to nothing, and Bi's in Bi₂Se₃ by over half.", "The gradients are those of the magnetic state, whose order, uneven filling of the orbitals or slight distortion can give a site a gradient or an asymmetry that the structure's symmetry forbids. Where it makes a site's atoms differ, the largest is given. An NQR line leaves out the hyperfine field of that order, which would split it.", "The remaining notes are on the crystal's structure and ground state.", "r²SCAN can give a metal moments that are too large, or that the real one lacks, and can choose the wrong order."], "caution": "Some of these results are doubtful; see the notes after them.", "structure": {"cell": {"a": 5.265, "c": 25.238}, "sites": [["La", "3a", 0, 0, 0], ["Hf", "6c", 0, 0, 0.1455], ["Zn", "3b", 0, 0, 0.5], ["Zn", "6c", 0, 0, 0.3356], ["Zn", "18h", 0.1628, 0.8372, 0.2468]], "relaxed_in": "r²SCAN", "starting_structure": "a calculated one from the Alexandria database"}, "values": {"sites": {"La": {"Vzz_1e21_V_per_m2": -2.66, "asymmetry": 0.0, "Vzz_axis": "along c", "isotope": "139La", "quadrupole_coupling_size_MHz": 13.2, "highest_NQR_line_MHz": 2.83}, "Hf": {"Vzz_1e21_V_per_m2": 6.35, "asymmetry": 0.0, "isotope": "177Hf", "quadrupole_coupling_size_MHz": 518, "highest_NQR_line_MHz": 111}, "Zn1": {"Vzz_1e21_V_per_m2": 2.84, "asymmetry": 0.0, "isotope": "67Zn", "quadrupole_coupling_size_MHz": 8.39, "highest_NQR_line_MHz": 2.52}, "Zn2": {"Vzz_1e21_V_per_m2": -3.26, "asymmetry": 0.0, "isotope": "67Zn", "quadrupole_coupling_size_MHz": 9.63, "highest_NQR_line_MHz": 2.89}, "Zn3": {"Vzz_1e21_V_per_m2": 2.64, "asymmetry": 0.28, "isotope": "67Zn", "quadrupole_coupling_size_MHz": 7.78, "highest_NQR_line_MHz": 2.3}}}, "ground_state": {"method": "r²SCAN", "program": "dft", "energy_above_hull_meV_per_atom": 10, "magnetic_order": "ferromagnetic"}, "notes_on_the_results": {"notes": ["At Hf, Zn1, Zn2 and Zn3, a coarser mesh of k-points may change the gradient by up to a quarter, or by 0.04 × 10²¹ V/m² where it is small."]}, "run_times": {"this_property": ["r²SCAN single point with electric field gradients, 2 runs (12 atoms, spin-polarised): 29 s (500 k-points) and 58 s (864 k-points) on 16 vCPUs (AMD EPYC)."]}}